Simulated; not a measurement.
{"material": "amorphous Si₂₇As₂₀Te₅₃", "nominal_atomic_percent": {"As": 20.0, "Si": 27.0, "Te": 53.0}, "how_its_cells_were_made": "A learned potential (a NEP) cooled 6 melts of about 100 atoms (starting temperature 1200 K) at 0.7 K/ps, under 0.3 GPa, and another, PET-MAD, annealed them. VASP, in r²SCAN+rVV10 without spin, then relaxed each glass's atoms and volume at 0 K. The melts were cooled under a load, which was chosen to bring six trial glasses near their measured densities. So fast a quench leaves more disorder than a real glass has, and the composition may really crystallise or unmix.", "cell": "Number 4 of 6. One cell's values scatter about the glass's.", "atoms_in_the_cell": {"As": 20, "Si": 27, "Te": 53}, "structure": {"method": "A learned potential's quench, last relaxed in r²SCAN+rVV10 by our DFT code.", "cubic_cell_side_angstrom": 14.839, "positions_angstrom": {"As": [[7.52, 0.16, 13.44], [2.5, 4.19, 6.02], [2.86, 11.65, 12.83], [11.89, 2.16, 12.94], [9.15, 9.02, 8.5], [13.82, 11.16, 11.9], [10.66, 13.98, 3.22], [1.21, 9.13, 3.56], [4.31, 6.75, 4.68], [5.2, 14.18, 13.49], [6.23, 8.39, 1.71], [1.06, 1.29, 4.1], [8.13, 5.72, 6.72], [9.28, 10.46, 2.55], [4.83, 10.64, 11.53], [12.99, 4.3, 12.32], [11.04, 4.42, 1.4], [8.96, 1.47, 5.61], [3.28, 7.83, 6.72], [8.66, 8.11, 2.18]], "Si": [[6.5, 10.37, 13.26], [11.97, 12.27, 4.37], [8.49, 2.79, 3.67], [8.95, 10.24, 4.89], [6.05, 11.71, 6.28], [2.27, 6.95, 3.4], [5.3, 5.26, 8.99], [1.01, 2.35, 6.27], [9.34, 12.26, 6.08], [3.71, 14.63, 7.0], [1.02, 10.07, 12.47], [8.9, 7.83, 14.64], [8.84, 5.1, 8.94], [6.78, 9.56, 5.55], [11.66, 10.42, 2.94], [5.27, 8.8, 3.91], [6.35, 2.27, 1.24], [8.67, 11.34, 13.19], [14.58, 12.38, 10.04], [7.43, 7.98, 7.23], [13.62, 0.97, 11.7], [8.79, 14.07, 4.74], [1.27, 4.92, 4.14], [1.41, 9.74, 1.23], [14.84, 8.81, 9.26], [14.3, 13.06, 1.87], [2.08, 5.88, 7.61]], "Te": [[2.98, 4.78, 9.75], [12.97, 14.37, 9.69], [1.94, 8.4, 10.79], [13.6, 3.27, 6.86], [0.18, 14.55, 13.44], [9.81, 4.98, 3.66], [6.02, 10.92, 0.89], [4.76, 0.32, 1.04], [1.49, 0.56, 7.99], [12.62, 8.23, 3.61], [13.95, 0.6, 1.11], [10.29, 3.0, 8.84], [9.7, 5.47, 14.18], [9.74, 2.28, 11.45], [2.45, 6.23, 0.98], [5.21, 7.84, 8.6], [1.75, 12.28, 1.11], [1.91, 13.36, 10.95], [6.87, 7.89, 13.06], [8.84, 1.76, 1.38], [12.46, 11.67, 0.88], [5.38, 12.99, 10.24], [2.12, 3.19, 2.51], [10.29, 6.96, 9.75], [3.76, 12.05, 7.34], [10.43, 8.53, 6.12], [11.46, 1.04, 4.88], [13.17, 6.04, 1.39], [3.45, 10.52, 3.94], [14.53, 6.74, 7.82], [7.9, 14.29, 10.88], [3.5, 8.7, 0.22], [12.79, 9.06, 10.75], [6.45, 13.15, 4.16], [14.74, 3.03, 10.77], [11.67, 12.18, 6.89], [6.08, 4.04, 14.31], [4.45, 1.24, 11.75], [0.18, 11.0, 7.96], [14.65, 8.81, 14.35], [14.38, 4.02, 14.52], [10.44, 9.6, 13.68], [5.98, 4.31, 6.79], [8.91, 13.28, 14.8], [13.59, 4.55, 4.31], [3.38, 0.07, 4.48], [9.76, 12.23, 11.11], [5.7, 0.76, 8.05], [7.8, 12.09, 8.04], [14.4, 12.89, 4.37], [7.01, 4.63, 10.67], [3.6, 3.23, 13.45], [5.97, 3.13, 3.56]]}}, "density": {"method": "The volume that VASP's r²SCAN+rVV10 gave after the learned potential's quench.", "known_error": "It was about 4% under the measured density in 32 chalcogenide glasses and films.", "g_per_cm3": 4.58}, "thermal_conductivity": {"method": "Calculated by the harmonic theory of Allen and Feldman, in r²SCAN+rVV10 without spin, by our plane-wave PAW DFT code. That relaxed the cell's atoms again at its volume, to 0.003 eV/Å, and found its force constants by perturbation theory, at 300 eV and Γ. They were interpolated to 4×4×4 wavevectors, with the long-ranged forces of the Born charges. A mode's diffusivity sums its couplings to the others by the heat flux, and we gave that sum's delta function a Gaussian's standard deviation of 0.38 meV, which is four spacings of the lower half of the modes. The modes have Bose–Einstein statistics, and the structure is frozen at every temperature. Anharmonicity, the long free paths of sound waves, any electrons' heat and a film's interfaces are left out.", "known_error": "It usually reads low, and it failed its check on changes. For about 35 chalcogenide glasses and films at room temperature, it gave a median of about 0.75 of the measured value, and 0.6 to 1.15 for eight in ten. Most bulk selenides read about 0.7, as did Ge₂Sb₂Te₅, the best-measured film, while one laboratory's films and two Te-rich glasses mostly read high. It followed the changes among bulk Ge–Ga–Se glasses, but among like tellurides it did worse than assuming none. Other temperatures are unchecked, and many such glasses soften or crystallise below 600 K.", "at_300_k_w_per_m_k": 0.121, "along_x_y_and_z_at_300_k_w_per_m_k": [0.122, 0.126, 0.116], "by_temperature_w_per_m_k": {"100 K": 0.11, "150 K": 0.116, "200 K": 0.119, "250 K": 0.12, "300 K": 0.121, "400 K": 0.122, "500 K": 0.123, "600 K": 0.123}}, "dielectric_response": {"method": "Perturbation theory in r²SCAN+rVV10 by our DFT code, on one shifted k-point, with the ions' part from the harmonic modes at Γ. One soft mode can dominate that part in a cell.", "known_error": "These weren't checked against measurements, and defect levels in a quenched cell's gap can inflate them. In 99 chalcogenide cells the electronic constant was a median 6% above that of a method in VASP, and the static one 9%. In this cell, the program warned that the k-points may be too few for this response.", "electronic_dielectric_constant": 10.7, "static_dielectric_constant": 15.1, "mean_born_charges_e": {"As": 0.0, "Si": 1.55, "Te": -0.79}}, "run_times": ["r²SCAN+rVV10 relaxation, perturbation theory with a field and Allen–Feldman sums in our DFT code (100 atoms): 1,028 s on 16 vCPUs (AMD EPYC)."]}